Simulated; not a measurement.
{"property": "XPS core-level shifts at a defect", "host": "rock-salt MgO", "formula": "MgO", "space_group": "Fm-3m", "defect": "Ga on a site of Mg next to Ga on a site of Mg", "symbol": "Ga_Mg–Ga_Mg(0)", "charge": 0, "series": ["Core-level shifts of Ga in rock-salt MgO", "Core-level shifts of the host's atoms around a guest on a site of Mg next to Ga on a site of Mg in rock-salt MgO"], "method": "Every value is calculated by DFT, and not measured, in the plane-wave PAW program VASP 6.6.1. The cell has 160 sites, on a lattice from r²SCAN in our DFT code, with one mean-value k-point, a cutoff of 410 eV, a finer grid for the density than usual and the PAW files Ga_d_GW, Mg_GW and O. The start is the lowest state of this charge in an earlier search of many sites, shapes and spins, in r²SCAN and HSE06. Its relaxation is in the meta-GGA r²SCAN, as a closed shell. That state's bonds, charges and core levels are used to choose at most three atoms, within 5.5 Å of the defect. On that structure, r²SCAN, the screened hybrid HSE06 and the GGA PBEsol give each one's binding energy as the difference of two total energies (ΔSCF), without and with a whole core hole. Its electron leaves the cell, the valence electrons relax, and the atoms and the other core electrons are held. The hole has no spin, and there is no spin–orbit coupling. Such an energy holds a constant of the PAW file, so only its shift is given, from a reference in the same supercell. Our own code aligns each cell with the perfect one by its far atoms' core levels, and takes out the potential of a charged defect's images, as Kumagai and Oba's point charges (Phys. Rev. B 89, 195205) in the crystal's calculated static permittivity. Bader charges are from critic2, with the smooth valence density summed in the whole density's basins, so they can differ from all-electron ones. The warm-ups start from neutral atoms' density, which in a charged cell draws a harmless warning from VASP's mixer (BRMIX).", "definitions": "A positive shift is to a higher binding energy. It's that between two peaks of one sample, with one Fermi level, in the limit of few defects. A defect that moves the Fermi level also moves all the peaks together, which isn't counted. A charged defect's own potential is counted, with no screening by free carriers or by a nearby defect of the other sign. The initial-state part is from the Kohn–Sham core level in the ground state, and the screening part is the rest, which is negative where the electrons screen the hole better than at the reference. The final state is the one that an SCF with a closed shell reached, and there are no satellites, widths or intensities. Few atoms lie beside a dilute defect, so a shift doesn't show that its peak could be seen. A small v is a vacancy.", "lab_check": "This method missed its lab check, whose mark was a mean miss of 25%. On 36 shifts of a host's atom with one or two known bonds changed, r²SCAN's mean miss was 0.63 eV, or 56% of the measured shifts' mean size (59% in HSE06 and 52% in PBEsol). Of the 34 that were measured at 0.3 eV or more, it gave 33 the right sign and 1 almost no shift, but it gave the smaller shift of Si–H in silicon the wrong sign. All are lines of O, C, Si, Ge or As, so no metal's line was checked, and none was measured at a lone defect in a bulk crystal. They are of the same bond at a surface, at an interface or in a film, where its strain, screening and charge differ. Our shift was too large in 13 of the 14 where our defect was charged (mostly O–H), and too small in 15 of the 22 where it was neutral. On 6 shifts between two forms of a guest, mostly in heavily doped or implanted samples, r²SCAN's mean miss was 2.55 eV (89%), with every sign right. Most of that miss is from two shifts in SiO₂ between forms of opposite charge, which it made about 2.5 times too large.", "known_error": "In our tests in r²SCAN, a cell about twice as large moved 35 shifts at 16 charged defects by a mean 0.02 eV (1.5% of their mean size) and at most 0.08, and 12 shifts at 6 neutral ones by a mean 0.04 eV (6%) and at most 0.15, at a deep defect in silicon. A cutoff of 600 eV with harder PAW files for the light elements moved 20 shifts by a mean 0.01 eV (0.7%). Like atoms' core levels in the perfect cells differ by up to 0.04 eV, and mostly by under 0.01, so a shift of under 0.1 eV means little. Searching 61 defects again, with three times the random moves, found a lower state at 7 of their 183 stable charges (4%).", "lines": [{"line": "Ga 2p", "atom": "Ga1", "which": "the defect's own Ga", "neighbours_in_r²SCAN": "6 O at 2.23 to 2.39 Å", "Bader_charge_in_r²SCAN_e": 0.75, "against": "the line of Ga_Mg(+1) in the same crystal", "shift_eV": {"r²SCAN": -2.35, "HSE06": -2.39, "PBEsol": -2.15}, "agreement_between_methods": "The three methods agree on the sign. They span 0.24 eV, or 10% of their mean size.", "parts_in_r²SCAN_eV": {"initial_state": -1.79, "screening": -0.56}, "alignment_and_images_included_in_r²SCAN_eV": -0.32, "reference_sites_in_r²SCAN": [{"neighbours": "6 O at 2.03 Å", "Bader_charge_e": 1.91}]}, {"line": "Ga 2p", "atom": "Ga2", "which": "the defect's own Ga", "neighbours_in_r²SCAN": "6 O at 2.00 to 2.09 Å", "Bader_charge_in_r²SCAN_e": 1.9, "against": "the line of Ga_Mg(+1) in the same crystal", "note": "With the hole the far atoms feel only part of the charge that they do of a hole in the perfect crystal (71% in PBEsol). So some charge may have fallen towards that hole, or another final state may lie close by, and this shift is less sure.", "shift_eV": {"r²SCAN": -0.6, "HSE06": -0.54, "PBEsol": -0.6}, "agreement_between_methods": "The three methods agree on the sign. They span 0.06 eV, or 10% of their mean size.", "parts_in_r²SCAN_eV": {"initial_state": -0.39, "screening": -0.21}, "alignment_and_images_included_in_r²SCAN_eV": -0.32, "reference_sites_in_r²SCAN": [{"neighbours": "6 O at 2.03 Å", "Bader_charge_e": 1.91}]}, {"line": "O 1s", "atom": "O4", "which": "the O whose bonds the defect changes most, or one of several such, which is on or near a site of its own, 2.0 Å from the nearest part of the defect", "neighbours_in_r²SCAN": "4 Mg at 1.96 to 2.23 Å and 2 Ga at 2.00 to 2.39 Å", "Bader_charge_in_r²SCAN_e": -1.55, "against": "the line of O in the perfect crystal", "shift_eV": {"r²SCAN": -0.52, "HSE06": -0.47, "PBEsol": -0.42}, "agreement_between_methods": "The three methods agree on the sign. They span 0.10 eV, or 21% of their mean size.", "parts_in_r²SCAN_eV": {"initial_state": 0.12, "screening": -0.64}, "alignment_and_images_included_in_r²SCAN_eV": 0.07, "reference_sites_in_r²SCAN": [{"neighbours": "6 Mg at 2.10 Å", "Bader_charge_e": -1.67}]}], "structure_in_r²SCAN": {"shape": "One Ga lies on a 6-fold site of Mg, with 6 O at 2.23 to 2.39 Å. One Ga lies on a 6-fold site of Mg, with 6 O at 2.00 to 2.09 Å. Those two atoms are 3.04 Å apart.", "largest_force_eV_per_Å": 0.01, "triplet_above_the_closed_shell_at_this_structure_and_k_point_eV": 2.35, "nearest_and_most_shifted_atoms": {"columns": "atom, x, y and z (Å from the defect's middle), Bader charge (e), and initial-state shift (eV; Ga 2p, Mg 2p and O 1s) from its own site in the perfect crystal, or for one of the defect's own atoms from its reference", "rows": ["Ga1 1.074 0.000 -1.073 +0.75 -1.79", "Ga2 -1.074 0.000 1.073 +1.90 -0.39", "O3 -1.310 0.001 -0.914 -1.55 +0.11", "O4 0.915 0.001 1.309 -1.55 +0.12", "O5 -1.089 -2.043 1.089 -1.59 +0.64", "O6 -1.089 2.045 1.089 -1.59 +0.64", "O7 -3.159 0.001 1.118 -1.60 +0.47", "O8 -1.121 0.001 3.159 -1.60 +0.47", "O9 3.304 0.001 -1.027 -1.63 -0.25", "O10 1.032 0.001 -3.307 -1.63 -0.27", "O11 1.021 -2.306 -1.017 -1.63 -0.40", "O12 1.021 2.305 -1.017 -1.63 -0.40", "Mg13 3.135 0.001 -3.134 +1.68 +0.02", "Mg14 1.026 -2.111 -3.121 +1.68 +0.02", "Mg15 1.025 2.113 -3.120 +1.68 +0.02", "Mg16 3.122 -2.113 -1.021 +1.68 +0.03", "Mg17 1.021 -4.267 -1.018 +1.67 -0.33", "Mg18 1.021 4.268 -1.018 +1.67 -0.33"]}, "references": {"Ga_Mg(+1)": "One Ga lies on a 6-fold site of Mg, with 6 O at 2.03 Å."}, "primitive_cell_Å": ["2.1019 -2.1019 0.0000", "-2.1019 0.0000 -2.1019", "2.1019 2.1019 0.0000"], "supercell_matrix": [[1, 4, 5], [-1, -2, 3], [3, -2, -1]], "nearest_image_Å": 12.6}, "run_times": ["r²SCAN relaxation in VASP, with core levels and a triplet's single point, 2 runs (160 atoms): 457 to 694 s each on 16 vCPUs (AMD EPYC, Intel Xeon).", "r²SCAN relaxation of the perfect cell in VASP, with core levels (160 atoms): 172 s on 16 vCPUs (AMD EPYC).", "r²SCAN single point in VASP, and its Bader charges in critic2, 3 runs (160 atoms): 252 to 413 s each on 16 vCPUs (AMD EPYC, Intel Xeon).", "r²SCAN single points without a core hole and with each, in VASP, from a semilocal warm-up, 3 runs (160 atoms): 284 to 820 s each on 16 vCPUs (AMD EPYC).", "HSE06 single point without a core hole, in VASP, from a semilocal warm-up, 3 runs (160 atoms): 738 to 808 s each on 16 vCPUs (AMD EPYC).", "HSE06 single point with a core hole, in VASP, from a semilocal warm-up, 5 runs (160 atoms): 479 to 885 s each on 16 vCPUs (AMD EPYC).", "PBEsol single points without a core hole and with each, in VASP, from a semilocal warm-up, 3 runs (160 atoms): 120 to 313 s each on 16 vCPUs (AMD EPYC, Intel Xeon).", "PBEsol single point without a core hole, in VASP, from a semilocal warm-up (160 atoms): 72 s on 16 vCPUs (AMD EPYC)."]}